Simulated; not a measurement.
{"material": "amorphous Si₆₉Y₂₂Al₉ oxide", "family": "silicate glasses and oxynitrides", "design": {"base": "Si", "second": "Al", "second_percent": 9, "third": "Y", "third_percent": 22, "fourth": null, "fourth_percent": 0, "nitrogen": 0}, "nominal_atomic_percent": {"Al": 3.16, "O": 64.85, "Si": 24.25, "Y": 7.73}, "method": "One cell of this glass, which learned potentials quenched from the melt and DFT then relaxed. One cell's values scatter about the glass's. Springs kept the hot anions from pairing. So fast a quench leaves more disorder than a real glass has, and the composition may really crystallise or unmix. VASP then calculated the cells in r²SCAN+rVV10 at one k-point, without spin. A cell counts as relaxed if no force is over 0.15 eV/Å. A learned potential proposes how the ions follow a strain or a field, and directions in which it slides are pinned. That can leave one cell's modulus a fifth too high. The moduli are Voigt's averages, an upper bound. Neighbours are counted within 1.32 times the cation's usual distance to its three nearest anions, and their means are over the cations. The mean bond length averages each kind of bond's median. The formation energy is from the elements' crystals and molecules, whose runs had their own cutoff and k-meshes, with no correction. The electrons' responses are plain r²SCAN's. The spectrum is of independent electrons on a finer mesh, with the empty bands raised by HSE06's shift. Tauc's line is fitted where α is 30,000 to 200,000 per cm, and no gap is given where it ends well below the cells' lowest transitions. The index is at 633 nm, from ε∞ in a finite field, with that spectrum's dispersion.", "check_against_measurements": {"summary": "Against measurements on dense films and bulk glasses of oxides and oxynitrides, this method's mean error, and its root-mean-square error in a change, were: density 1% low and 5% (45 cases); Young's modulus 18% low and 21% (29 cases); index 1% high and 3% (34 cases); dielectric constant κ 3% low and 37% (76 cases); Tauc gap 13% low and 23% (31 cases, and 1 with no value). Over amorphous materials of all sorts, they were 1% high and 2% for 50 bond lengths, and 1% high and 13% for 53 coordination numbers. No formation energy or thermal conductivity was compared.", "properties": {"density": {"bar": "met", "least_change_taken_as_resolved": "12%"}, "Young's modulus": {"bar": "missed, with an error in a change of 21% (23% among films), against a bar of 11% and 64% for predicting no change", "least_change_taken_as_resolved": "26%"}, "refractive index": {"bar": "missed, with an error in a change of 4.1% among films, against a bar of 3.5% and 19% for predicting no change", "least_change_taken_as_resolved": "7%"}, "dielectric constant κ": {"bar": "missed, with an error in a change of 37% (45% among films), against a bar of 15% and 90% for predicting no change", "least_change_taken_as_resolved": "45%"}, "Tauc gap": {"bar": "missed, with an error in a change of 23%, against a bar of 9% and 39% for predicting no change", "least_change_taken_as_resolved": "26%"}, "mean bond length": {"bar": "missed, with an error in a change of 2.7% among films, against a bar of 2% and 22% for predicting no change", "least_change_taken_as_resolved": "4%"}, "mean coordination number": {"bar": "missed, with an error in a change of 13% (15% among films), against a bar of 10% and 69% for predicting no change", "least_change_taken_as_resolved": "17%"}}}, "atoms_in_the_cell": {"Al": 4, "O": 66, "Si": 24, "Y": 8}, "density_g_per_cm3": 3.221, "youngs_modulus_gpa": 93.158, "mean_coordination": 4.611, "mean_bond_length_angstrom": 1.872, "formation_energy_ev_per_atom": -3.182, "static_dielectric_constant": 7.119, "refractive_index": 1.649, "tauc_gap_ev": 6.233, "bulk_modulus_gpa": 56.583, "shear_modulus_gpa": 38.005, "electronic_dielectric_constant": 2.678, "hse06_gap_between_levels_at_gamma_ev": 5.543, "failures": [], "structure_from_the_learned_potential": {"cubic_cell_side_angstrom": 11.003, "positions_angstrom": {"Al": [[10.963, 3.457, 7.024], [2.82, 8.286, 3.347], [1.517, 0.745, 7.417], [0.64, 0.07, 10.983]], "O": [[5.895, 9.9, 1.197], [5.975, 3.851, 9.627], [5.696, 10.259, 7.487], [8.717, 8.209, 5.261], [8.142, 5.698, 9.465], [2.371, 10.639, 3.279], [8.188, 0.287, 6.86], [10.005, 10.393, 10.292], [1.17, 1.553, 10.367], [1.207, 2.473, 7.726], [9.107, 4.72, 4.987], [3.338, 0.043, 0.96], [4.837, 5.566, 2.482], [3.866, 2.393, 8.744], [10.649, 6.235, 1.505], [1.701, 0.555, 5.698], [4.45, 10.535, 5.162], [7.52, 10.574, 9.337], [10.973, 8.114, 6.809], [10.847, 10.964, 7.628], [7.855, 5.144, 2.822], [2.471, 4.584, 2.958], [1.035, 3.984, 0.862], [6.474, 1.753, 8.21], [8.32, 2.522, 2.892], [9.18, 1.533, 8.897], [3.102, 6.757, 4.266], [10.018, 4.171, 8.405], [4.555, 1.101, 2.984], [5.579, 1.033, 0.007], [9.367, 4.044, 0.898], [9.866, 2.142, 6.354], [8.7, 8.495, 8.06], [6.722, 3.743, 4.873], [2.546, 10.543, 8.145], [6.937, 6.355, 4.922], [10.621, 6.66, 9.324], [3.55, 3.421, 0.707], [1.509, 9.674, 10.317], [8.36, 1.377, 0.195], [1.571, 7.841, 2.242], [4.208, 4.574, 4.91], [9.174, 6.225, 7.06], [0.505, 4.565, 5.771], [4.344, 8.44, 2.539], [2.114, 2.046, 2.405], [0.188, 10.851, 1.617], [10.081, 8.576, 2.59], [3.204, 5.516, 10.19], [10.788, 10.674, 4.159], [6.146, 7.375, 0.611], [5.436, 3.903, 7.155], [0.003, 6.547, 4.084], [5.068, 6.826, 8.977], [6.964, 8.263, 3.061], [8.718, 10.845, 2.703], [10.747, 4.132, 3.122], [2.815, 5.74, 7.637], [2.581, 7.942, 8.926], [6.248, 8.742, 5.568], [3.849, 8.407, 6.636], [6.692, 0.691, 4.203], [6.873, 3.54, 0.97], [4.299, 9.704, 10.027], [4.788, 2.073, 5.455], [1.797, 8.918, 4.763]], "Si": [[9.365, 7.813, 6.714], [8.095, 3.809, 1.964], [9.544, 5.745, 8.586], [4.962, 9.427, 6.244], [3.06, 0.755, 2.369], [10.632, 5.01, 4.502], [6.884, 0.209, 7.946], [5.258, 3.612, 5.601], [4.762, 10.709, 0.224], [10.747, 4.64, 1.574], [7.222, 7.926, 4.628], [2.821, 9.522, 9.343], [5.126, 0.826, 4.511], [10.188, 10.192, 2.644], [5.802, 8.351, 1.888], [9.612, 0.949, 7.431], [8.776, 0.378, 10.048], [7.628, 5.008, 4.427], [5.308, 2.943, 8.469], [0.12, 7.338, 2.61], [3.466, 6.471, 8.907], [1.398, 10.479, 4.595], [2.366, 3.514, 1.762], [3.731, 5.41, 3.607]], "Y": [[6.869, 1.021, 1.782], [8.761, 1.141, 4.491], [6.901, 7.623, 9.477], [10.913, 8.729, 8.955], [5.04, 5.068, 0.382], [2.18, 3.279, 9.677], [2.078, 7.206, 6.243], [8.052, 3.405, 9.955]]}}, "structure_relaxed_by_dft": {"cubic_cell_side_angstrom": 10.954, "positions_angstrom": {"Al": [[10.912, 3.48, 7.016], [2.781, 8.37, 3.28], [1.562, 0.782, 7.391], [0.611, 0.092, 10.945]], "O": [[5.929, 9.842, 1.137], [6.039, 3.582, 9.544], [5.902, 9.714, 7.498], [8.59, 8.298, 5.239], [8.051, 5.728, 9.416], [2.373, 10.48, 3.276], [8.215, 0.184, 6.839], [9.954, 10.353, 10.246], [1.103, 1.597, 10.352], [1.204, 2.497, 7.706], [9.106, 4.667, 5.012], [3.343, 10.935, 0.94], [4.855, 5.582, 2.414], [3.796, 2.3, 8.725], [10.626, 6.192, 1.516], [1.683, 0.588, 5.661], [4.427, 10.674, 5.489], [7.459, 10.493, 9.356], [10.899, 8.1, 6.739], [10.851, 10.941, 7.642], [7.898, 5.163, 2.852], [2.586, 4.451, 3.051], [1.124, 3.969, 0.921], [6.213, 1.44, 7.922], [8.265, 2.535, 2.9], [9.062, 1.524, 8.86], [3.021, 6.79, 4.112], [9.912, 4.189, 8.351], [4.565, 0.911, 3.005], [5.56, 1.064, 0.035], [9.391, 4.004, 0.935], [9.824, 2.144, 6.356], [8.662, 8.525, 8.023], [6.703, 3.751, 4.891], [2.587, 10.506, 8.087], [6.952, 6.358, 4.932], [10.561, 6.65, 9.25], [3.616, 3.372, 0.736], [1.519, 9.683, 10.266], [8.324, 1.377, 0.247], [1.521, 7.912, 2.184], [4.318, 4.868, 4.98], [9.064, 6.259, 6.999], [0.546, 4.625, 5.798], [4.339, 8.458, 2.498], [2.151, 1.963, 2.416], [0.152, 10.805, 1.627], [9.968, 8.535, 2.581], [3.196, 5.458, 10.148], [10.711, 10.632, 4.158], [6.047, 7.328, 0.503], [5.376, 3.791, 7.149], [0.011, 6.55, 4.076], [5.018, 6.729, 8.851], [7.007, 8.119, 2.897], [8.619, 10.803, 2.743], [10.774, 4.105, 3.16], [2.677, 5.687, 7.626], [2.574, 7.906, 8.929], [6.002, 8.743, 5.158], [3.785, 8.268, 6.555], [6.643, 0.781, 4.344], [6.879, 3.617, 0.963], [4.331, 9.664, 9.943], [4.557, 2.273, 5.201], [1.731, 8.863, 4.776]], "Si": [[9.286, 7.848, 6.659], [8.089, 3.83, 1.978], [9.44, 5.774, 8.527], [4.914, 9.286, 6.202], [3.073, 0.656, 2.364], [10.614, 5.009, 4.512], [6.883, 10.942, 7.87], [5.209, 3.698, 5.575], [4.782, 10.66, 0.201], [10.766, 4.602, 1.607], [7.168, 7.907, 4.497], [2.829, 9.49, 9.297], [5.065, 0.885, 4.59], [10.091, 10.152, 2.652], [5.777, 8.287, 1.808], [9.587, 0.933, 7.423], [8.706, 0.376, 10.043], [7.629, 4.998, 4.453], [5.273, 2.739, 8.396], [0.106, 7.34, 2.588], [3.407, 6.422, 8.852], [1.355, 10.421, 4.607], [2.445, 3.444, 1.807], [3.772, 5.461, 3.57]], "Y": [[6.824, 1.022, 1.829], [8.716, 1.183, 4.519], [6.771, 7.697, 9.34], [10.895, 8.712, 8.892], [5.081, 5.025, 0.319], [2.183, 3.288, 9.66], [1.988, 7.055, 6.108], [8.116, 3.44, 9.94]]}}, "run_times": ["melt and quench on the learned potential PET-MAD-S 1.6 (with VASP's single points, to correct its pressure), 6 runs (97 to 102 atoms): 4,576 to 4,898 s each on 4 vCPUs (Intel Xeon).", "r²SCAN+rVV10 relaxation in VASP, 6 runs (97 to 102 atoms): 256 to 807 s each on 16 vCPUs (AMD EPYC, Intel Xeon).", "r²SCAN response to a field in VASP, 4 runs (97 to 102 atoms): 977 to 2,430 s each on 16 vCPUs (AMD EPYC, Intel Xeon).", "r²SCAN+rVV10 force constants in VASP, 4 runs (97 to 102 atoms): 687 to 1,149 s each on 16 vCPUs (AMD EPYC).", "r²SCAN+rVV10 elastic constants in VASP, 6 runs (97 to 102 atoms): 641 to 1,449 s each on 16 vCPUs (AMD EPYC, Intel Xeon).", "HSE06 levels in VASP, 4 runs (97 to 102 atoms): 125 to 501 s each on 16 vCPUs (AMD EPYC, Intel Xeon).", "r²SCAN optical spectrum in VASP, 4 runs (97 to 102 atoms): 459 to 740 s each on 16 vCPUs (AMD EPYC)."]}